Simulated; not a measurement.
{"formula": "Cs2PtSb2", "space_group": "Cmcm", "property": "orbital make-up of the electronic states", "method": {"name": "r²SCAN+rVV10, with Löwdin's projections of the states", "program": "our DFT code", "known_error": "In our tests on 61 crystals, our DFT code and VASP agreed within 0.05 eV on a centre and 1 point on a share nine times in ten, but another choice of orbitals often changes a share by 10 to 60% of itself, and typically moves a centre by 0.1 eV, or by 0.3 for an early metal's d and 0.7 for a metal's p."}, "notes": ["Our DFT code projects the states on free atoms' orbitals, made orthogonal by Löwdin's method, and our own script averages over energy, so counts and shares are approximate.", "A shell's centre is the mean energy of the middle 80% of its filled states, over all its element's atoms, and its marks are the means around their 10% and 90% points. Its count includes its share of the bonds, so a formally empty shell has one too.", "Energies are from the valence-band top, and states are counted down to −12 eV, or −17 for Cs 5p, Sb 5s and Sb 5p. A shell may have gaps between its marks, so its centre is a mean and needn't be a level. Weight in a distant band can pull a mark far out, and the centre too.", "The shares of the highest filled and the lowest empty state are means over any states that are degenerate with them. Those within 0.3 eV can differ, since a flatter band nearby can outweigh that state.", "The rest of the states lies in shells that aren't named, such as most elements' outer s, or in no orbital, as between the atoms. Most metals' empty p shells aren't projected on, so their neighbours' counts and shares take in part of that weight.", "The empty d shell of Cs isn't projected on, so the other atoms' shares take in part of that weight.", "These states are calculated without spin–orbit coupling, which would split Cs 5p, Pt 5d and Sb 5p.", "The remaining notes are on the crystal's structure and ground state.", "Without spin–orbit coupling, a narrow gap in r²SCAN+rVV10 of a compound of Sb, Te, Hg or Tl can be too wide as well as too narrow."], "structure": {"cell": {"a": 7.438, "b": 15.009, "c": 6.873}, "sites": [["Cs", "4c", 0, 0.1972, 0.25], ["Cs", "4c", 0, 0.6042, 0.25], ["Pt", "4a", 0, 0, 0], ["Sb", "8g", 0.1884, 0.9015, 0.25]], "relaxed_in": "r²SCAN+rVV10", "starting_structure": "a calculated one from the Materials Project"}, "values": {"filled_shells": {"Cs 5p": {"electrons_per_atom": 6.0, "centre_eV": -9.35, "lower_mark_eV": -9.9, "upper_mark_eV": -8.9}, "Pt 5d": {"electrons_per_atom": 9.2, "centre_eV": -2.08, "lower_mark_eV": -3.9, "upper_mark_eV": -0.5}, "Sb 5s": {"electrons_per_atom": 1.7, "centre_eV": -8.62, "lower_mark_eV": -10.8, "upper_mark_eV": -4.9}, "Sb 5p": {"electrons_per_atom": 3.8, "centre_eV": -1.89, "lower_mark_eV": -5.1, "upper_mark_eV": -0.2}}, "shares_within_0.3_eV_of_the_valence_band_top_percent": {"Sb 5p": 52, "Pt 5d": 39, "Sb 5s": 1, "the rest": 9}, "shares_within_0.3_eV_of_the_conduction_band_bottom_percent": {"Sb 5p": 72, "Pt 5d": 6, "Sb 5s": 2, "the rest": 20}, "shares_of_the_highest_filled_state_percent": {"Sb 5p": 75, "Pt 5d": 19, "the rest": 5}, "shares_of_the_lowest_empty_state_percent": {"Sb 5p": 72, "Pt 5d": 5, "the rest": 22}}, "ground_state": {"method": "r²SCAN+rVV10", "program": "our DFT code", "energy_above_hull_meV_per_atom": 0, "magnetic_order": "none"}, "notes_on_the_results": {"notes": ["The highest energy at which Cs 5p holds most of the states is −8.86 eV, and the next band begins 0.90 eV above that."]}, "run_times": {"this_property": ["Our DFT code, r²SCAN+rVV10 single point with density of states (10 atoms, 5×5×5 k-mesh, 648-point k-mesh for the density of states): 31 s on 16 vCPUs (AMD EPYC)."]}}